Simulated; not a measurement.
{"formula": "CaCoZn2Ga", "space_group": "P4/mmm", "property": "plasma frequency and Fermi velocity", "method": {"name": "r²SCAN", "program": "The DFT code and BoltzTraP2 26.3.1", "known_error": "In our tests on 28 metals, its plasma frequencies missed the measured ones by 13% in the median and were mostly too high, most of all in the magnets Fe and FeSn, at 1.7 and 2.6 times the measured."}, "notes": ["BoltzTraP2 interpolated the bands from 13290 irreducible k-points. The sums over the Fermi surface are at 300 K, without spin–orbit coupling. The plasma frequency is Drude's, unscreened. All electrons are taken to have one mean free path λ, which isn't calculated. Correlations that make electrons heavier are left out.", "These are the figures of the magnetic order that is given, and can change much with that order.", "The remaining notes are on the crystal's structure and ground state.", "r²SCAN puts the magnetic metals Cr, Fe and Co too low in energy beside many of their compounds, so one that has been made can seem unstable, most of all where that element is among its competing phases.", "r²SCAN can give a metal moments that are too large, or that the real one lacks, and can choose the wrong order."], "structure": {"cell": {"a": 4.581, "c": 4.468}, "sites": [["Ca", "1a", 0, 0, 0], ["Co", "1d", 0.5, 0.5, 0.5], ["Zn", "2e", 0, 0.5, 0.5], ["Ga", "1c", 0.5, 0.5, 0]], "relaxed_in": "r²SCAN", "starting_structure": "a calculated one from the Alexandria database"}, "values": {"plasma_frequency_eV": 2.77, "rms_fermi_velocity_1e5_m_per_s": 3.88, "resistivity_times_mean_free_path_1e-16_ohm_m2": 31.4, "lowest_plasma_frequency_eV": 2.67, "highest_plasma_frequency_eV": 2.95, "resistivity_times_mean_free_path_along_best_axis_1e-16_ohm_m2": 27.3, "resistivity_times_mean_free_path_along_worst_axis_1e-16_ohm_m2": 34.0}, "ground_state": {"method": "r²SCAN", "program": "dft", "energy_above_hull_meV_per_atom": 149, "magnetic_order": "antiferromagnetic"}, "notes_on_the_results": {"notes": ["The plasma frequency is 2.67 eV in the ab plane and 2.95 along c, with a root mean square of 2.77. On their own k-mesh, these sums have 0.36 states per eV and atom at the Fermi level.", "The resistivity times λ is 34.0 × 10⁻¹⁶ Ω m² in the ab plane and 27.3 along c, with a harmonic mean of 31.4."]}, "run_times": {"this_property": ["r²SCAN single point with band energies, 31 runs (10 atoms, 8×8×8 k-mesh, spin-polarised): from 15 s (bands at 46 k-points) to 1.8 min (bands at 970 k-points) on 16 vCPUs, summing to 25 min.", "BoltzTraP2, band interpolation and Boltzmann transport, 5 runs (10 atoms, 10 bands): from 5 s (46 irreducible k-points) to 29 s (1,800 irreducible k-points) on 4 vCPUs (AMD EPYC), summing to 60 s.", "BoltzTraP2, band interpolation and Boltzmann transport, 2 runs (10 atoms, 10 bands): 1.8 min (4,851 irreducible k-points) and 15 min (13,290 irreducible k-points) on 32 vCPUs (Intel Xeon).", "Together these used 15 vCPU-hours."]}}